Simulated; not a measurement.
{"formula": "Sr3In2O6", "space_group": "I4/mmm", "property": "Seebeck coefficient against doping and temperature", "of": {"carriers": "holes"}, "method": {"name": "Boltzmann equation at a constant relaxation time, on r²SCAN's bands with spin–orbit coupling", "program": "The DFT code and BoltzTraP2 26.3.1", "known_error": "In our only tests with gaps over 1 eV in r²SCAN, on three oxides and TiCoSb, whose gaps reach 2.2 eV, it fell short of all 14 measured coefficients, typically by a third. Our checks add no k-points between the lines that a note describes, so a value can occasionally be off by several times what they show, above all where many bands cross near an edge, as in a supercell."}, "notes": ["Each mass is that of one parabolic band with as many holes and the same conductivity or Seebeck coefficient.", "While one sign of carrier conducts, the coefficient depends on how the relaxation time changes with energy, and not on its length. The second set of values has scattering in proportion to the density of states, which in doped crystals missed measurements by more, nearly always falling short, and sometimes had the wrong sign.", "The highest power factor is sought among the dopings of 10¹⁷ to 10²¹ per cm³ that give the coefficient the carriers' own sign, and leave the Fermi level within 0.5 eV of the gap.", "Doping only moves the Fermi level in the static crystal's bands, which is crude at 10²¹ per cm³. Phonon drag and polarons are left out, and whether the crystal can be so doped or so heated isn't calculated.", "The remaining notes are on the crystal's structure and ground state.", "The gap of an oxide of Zn, Cd, In or tetravalent Sn in r²SCAN is often half the real one."], "caution": "Some of these results are doubtful; see the notes after them.", "values": {"net_doping_per_cm3": [1e+18, 1e+19, 1e+20, 1e+21], "seebeck_coefficient_microvolt_per_K": {"300 K": [558, 360, 174, 40], "600 K": [641, 443, 248, 83], "900 K": [690, 493, 297, 124]}, "seebeck_coefficient_with_scattering_by_density_of_states_microvolt_per_K": {"300 K": [520, 322, 134, 23], "600 K": [601, 403, 210, 46], "900 K": [642, 447, 252, 71]}, "seebeck_coefficient_by_axis_microvolt_per_K": {"a": {"300 K": [558, 360, 174, 40], "600 K": [641, 443, 248, 83], "900 K": [690, 493, 296, 123]}, "c": {"300 K": [null, null, null, null], "600 K": [null, null, null, null], "900 K": [750, 983, 790, 584]}}, "conductivity_over_relaxation_time_1e18_per_ohm_m_s": {"300 K": [0.03, 0.3, 3.0, 25], "600 K": [0.028, 0.28, 2.8, 24], "900 K": [0.026, 0.26, 2.6, 23]}, "conductivity_over_relaxation_time_by_axis_1e18_per_ohm_m_s": {"a": {"300 K": [0.045, 0.45, 4.4, 38], "600 K": [0.042, 0.42, 4.2, 37], "900 K": [0.04, 0.4, 3.9, 35]}, "c": {"300 K": [null, null, null, null], "600 K": [null, null, null, null], "900 K": [1.2e-05, 0.0001, 0.0011, 0.026]}}, "undoped_seebeck_coefficient_microvolt_per_K": {"900 K": -359}, "undoped_seebeck_coefficient_with_scattering_by_density_of_states_microvolt_per_K": {"900 K": -774}, "undoped_seebeck_coefficient_by_axis_microvolt_per_K": {"a": {"900 K": -304}, "c": {"900 K": -877}}, "undoped_conductivity_over_relaxation_time_1e18_per_ohm_m_s": {"900 K": 0.00084}, "undoped_conductivity_over_relaxation_time_by_axis_1e18_per_ohm_m_s": {"a": {"900 K": 0.0011}, "c": {"900 K": 0.00024}}, "undoped_carriers_of_each_sign_per_cm3": {"900 K": 8900000000000000.0}, "fermi_level_below_the_valence_band_top_eV": {"300 K": [-0.11, -0.05, 0.02, 0.21], "600 K": [-0.27, -0.15, -0.02, 0.2], "900 K": [-0.45, -0.27, -0.08, 0.18]}, "conductivity_mass_in_electron_masses": {"300 K": [0.93, 0.93, 0.95, 1.1], "600 K": [1.0, 1.0, 1.0, 1.2], "900 K": [1.1, 1.1, 1.1, 1.2]}, "seebeck_mass_in_electron_masses": {"300 K": [1.6, 1.6, 1.6, 1.3], "600 K": [1.6, 1.6, 1.5, 1.5], "900 K": [1.5, 1.5, 1.5, 1.6]}, "highest_power_factor_over_relaxation_time_1e10_W_per_m_K2_s": {"300 K": 9.3, "600 K": 21, "900 K": 36}, "doping_at_that_power_factor_per_cm3": {"300 K": 2e+20, "600 K": 3e+20, "900 K": 7e+20}, "seebeck_coefficient_at_that_power_factor_microvolt_per_K": {"300 K": 141, "600 K": 157, "900 K": 145}, "gap_of_these_bands_eV": 1.45}, "structure": {"cell": {"a": 4.12, "c": 20.378}, "sites": [["Sr", "2a", 0, 0, 0], ["Sr", "4e", 0, 0, 0.1828], ["In", "4e", 0, 0, 0.3997], ["O", "4e", 0, 0, 0.2984], ["O", "8g", 0, 0.5, 0.0806]], "relaxed_in": "r²SCAN", "starting_structure": "a calculated one from the Open Quantum Materials Database"}, "ground_state": {"method": "r²SCAN", "program": "dft", "energy_above_hull_meV_per_atom": 81, "magnetic_order": "none"}, "notes_on_the_results": {"notes": ["The bands have a gap of 1.45 eV, against a gap of 1.45 eV without spin–orbit coupling.", "Within 0.3 eV of their top, the valence bands have maxima at the zone-boundary point k = (0.5, 0.5, 0) (one valley) and at the zone-boundary point k = (0.5, 0.5, 0) (one valley, 0.05 eV lower). Here k is in the reciprocal axes of the conventional cell. Valleys with a barrier of under 15 meV between them count as one. Where two bands cross, the interpolation can make the crossing look like a valley.", "The sums count the calculated bands' states within 1.2 eV of the band edges, with BoltzTraP2's limit on the Fermi function's argument (fd._FD_XMAX) set to 60. For the second set, our script finds the mean squared velocity at each energy in bins of 0.005 meV, on up to eight randomly shifted k-meshes.", "BoltzTraP2 interpolated the bands from 270 k-points that symmetry leaves distinct, and misses further points near the edges by about 1 meV. The crystal's lattice planes lie up to 10.2 Å apart, so each k-point near a band edge was put on a line of 12 across the zone, at right angles to those planes. As a check, the sums were repeated with lines of half as many, and with a Fourier series that is smoother from one line to the next, each time with other random shifts. That changes the given tables of Seebeck coefficients and conductivities by 5% or less, with a coefficient's size taken as at least 86 μV/K and at most 500. Any that it changes by over 5%, or doesn't give, is null, as is an axis's coefficient wherever its conductivity is. So is any mass or power factor that rests on one, or itself changes by over 10%, or whose best doping isn't settled.", "The undoped values hang on the gap, and the coefficient above all on the assumption that electrons and holes have the same relaxation time. At 900 K they hold only for a perfect crystal, since a real one's defects can outnumber so few carriers. At 300 and 600 K so few carriers cross the gap that they aren't given.", "The values without an axis are for grains of all orientations side by side. It can conduct under 5% as well along c as it does at best, so the coefficient there is of little use, and a few carriers of the other sign can set it."]}, "run_times": {"this_property": ["r²SCAN+SOC single point with band energies, 3 runs (11 atoms, 64 k-points): from 10 s (bands at 30 k-points) to 17 s (bands at 89 k-points) on 16 vCPUs (AMD EPYC), summing to 39 s.", "r²SCAN+SOC single point with band energies (11 atoms, 64 k-points, bands at 146 k-points): 2.9 min on 4 vCPUs (Intel Xeon).", "BoltzTraP2, band interpolation and Boltzmann transport, 3 runs (11 atoms, 9 bands): from 9 s (187 irreducible k-points) to 11 s (270 irreducible k-points) on 4 vCPUs (Intel Xeon), summing to 29 s.", "BoltzTraP2, band interpolation and search for valleys (11 atoms, 9 bands, 130 irreducible k-points): 3 s on 4 vCPUs (Intel Xeon).", "Together these used 24 vCPU-minutes."]}}